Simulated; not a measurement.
{"formula": "RbCuMnCl5", "space_group": "C2/c", "property": "electric field gradients and quadrupole couplings", "method": {"name": "r²SCAN+U+rVV10 (U = 1.7 eV on Mn)", "program": "dft", "known_error": "In our tests on 74 crystals, none a known magnet or with a U, 83 quadrupole couplings lay typically 10% from the measured ones, but small ones can be far off, and in four salts with nearly degenerate d orbitals Fe's Mössbauer splittings were mostly 1.6 to 3 times too large."}, "notes": ["The gradients are for atoms at rest. Vzz is the tensor's principal value of largest size. A coupling is the size of eQVzz/h, for the isotope's tabulated quadrupole moment Q (Stone, IAEA, INDC(NDS)-0833, 2021). A site's number counts its element's sites in the structure's order.", "The gradients are those of the magnetic state, whose order, uneven filling of the orbitals or slight distortion can give a site a gradient or an asymmetry that the structure's symmetry forbids. Where it makes a site's atoms differ, the largest is given. An NQR line leaves out the hyperfine field of that order, which would split it.", "The remaining notes are on the crystal's structure and ground state.", "r²SCAN binds monovalent Cu in halides too weakly against divalent Cu and the metal, by 0.3 to 0.5 eV for each Cu atom in our tests against measurement. So it makes the real CuCl, CuBr and CuI unstable, and halides with less Cu too stable.", "r²SCAN+U+rVV10 can choose the wrong magnetic order, or give one to a crystal that really has none."], "caution": "The crystal's structure or ground state is in some doubt; see the notes after the results.", "values": {"sites": {"Rb": {"Vzz_1e21_V_per_m2": 3.57, "asymmetry": 0.12, "isotope": "87Rb", "quadrupole_coupling_size_MHz": 11.5, "highest_NQR_line_MHz": 5.77}, "Cu": {"Vzz_1e21_V_per_m2": -14.7, "asymmetry": 0.0, "Vzz_axis": "at 64° to its shortest bond (to Cl)", "isotope": "63Cu", "quadrupole_coupling_size_MHz": 78.1, "highest_NQR_line_MHz": 39.1}, "Mn": {"Vzz_1e21_V_per_m2": -3.22, "asymmetry": 0.75, "isotope": "55Mn", "quadrupole_coupling_size_MHz": 25.7, "highest_NQR_line_MHz": 7.07}, "Cl1": {"Vzz_1e21_V_per_m2": 11.4, "asymmetry": 0.26, "isotope": "35Cl", "quadrupole_coupling_size_MHz": 22.5, "highest_NQR_line_MHz": 11.4}, "Cl2": {"Vzz_1e21_V_per_m2": 13.1, "asymmetry": 0.29, "isotope": "35Cl", "quadrupole_coupling_size_MHz": 25.9, "highest_NQR_line_MHz": 13.1}, "Cl3": {"Vzz_1e21_V_per_m2": 14.8, "asymmetry": 0.29, "isotope": "35Cl", "quadrupole_coupling_size_MHz": 29.3, "highest_NQR_line_MHz": 14.9}}}, "structure": {"cell": {"a": 7.916, "b": 11.921, "c": 9.158, "beta": 109.88}, "sites": [["Rb", "4e", 0, 0.3358, 0.25], ["Cu", "4e", 0, 0.6771, 0.25], ["Mn", "4a", 0, 0, 0], ["Cl", "4e", 0, 0.0671, 0.25], ["Cl", "8f", 0.0762, 0.2028, 0.5919], ["Cl", "8f", 0.1698, 0.4402, 0.9367]], "relaxed_in": "r²SCAN+U+rVV10 (U = 1.7 eV on Mn)", "starting_structure": "a calculated one from the Alexandria database"}, "ground_state": {"method": "r²SCAN+U+rVV10", "program": "dft", "energy_above_hull_meV_per_atom": 60, "magnetic_order": "ferrimagnetic"}, "notes_on_the_results": {"notes": ["By Löwdin's projections, Cu's d orbitals hold 9.45 electrons, and dxy + dx²−y² − (dxz + dyz)/2 − dz² is −0.49, with z along the axis of Vzz. These counts move charge from anions to cations, so they compare only between sites with like neighbours, and to about 0.03 electron. A positive imbalance makes Vzz more positive, but uneven p orbitals, which aren't counted, often outweigh it.", "The remaining notes are on the crystal's structure and ground state.", "The electrons with a U may settle in several states, and this is the lowest that a search found in this cell.", "The crystal has moments on Cu, which has no U, and in our tests on such compounds so narrow a gap in r²SCAN+U+rVV10 was typically a seventh of HSE06's."]}, "run_times": {"this_property": ["r²SCAN+U+rVV10 single point with electric field gradients (16 atoms, 96 k-points, spin-polarised): 51 s on 16 vCPUs (Intel Xeon).", "r²SCAN+U+rVV10 single point (16 atoms, 96 k-points, spin-polarised): 53 s on 16 vCPUs (Intel Xeon).", "Together these used 28 vCPU-minutes."]}}